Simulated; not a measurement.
{"material": "amorphous Ti₀.₆Mg₀.₄O₁.₆ on 4H-SiC", "family": "amorphous insulators on GaN and silicon carbide", "design": {"channel": "4H-SiC", "host": "Ti", "guest": "Mg", "share": 0.4, "nitrogen": 0}, "what": "one cell of amorphous Ti₀.₆Mg₀.₄O₁.₆", "formula": "Mg17Ti26O69", "method": "Quenched from the melt with the learned potential PET-MAD, which also gave the vibrations, and relaxed with its cell in r²SCAN (our DFT code). The gap with vibrations is from one snapshot, so its difference from the gap at rest is noisy. A gap is at Γ. It passes over one filled level for every 20 anions, and up to as many empty ones that are spread over fewer than ten atoms. The optical permittivity is from r²SCAN in VASP.", "check_against_measurements": {"summary": "Barriers for holes were compared with 18 photoemission values from three groups, mostly of simple oxides on GaN. A change of insulator within one group's values was 0.63 eV off, against 1.03 eV for predicting no change, but among the metal oxides alone it was hardly better than predicting no change. Barriers for electrons failed the same check (1.6 eV off, no better than no change), and oxynitrides, the interface's own dipole and the other properties are unchecked.", "properties": {"barrier for holes": {"bar": "missed, with an error in a change of 0.63 eV, where 0.5 was allowed and predicting no change gives 1.03", "least_change_taken_as_resolved": "0.65 eV"}}, "failed": {"barrier for electrons": "an error in a change of 1.63 eV, against a bar of 0.50 and 1.60 for predicting no change"}}, "known_limit": "Against 12 measured cases on GaN and SiC, ten of this method's conduction edges were within about 0.8 eV, as often high as low. MgO's was about 3 eV too low, and that of an oxide of Al and Ti 1.5 eV too high. So a change in the barrier for electrons between insulators was no better than predicting none.", "caveats": ["By our own rule, a cell is partly crystallised if its cations' strongest Bragg peak is over half a perfect crystal's. Glassy ones have 0.15 to 0.4 of it, and some lie between.", "The hybrid's gaps of these glasses can miss those of real films by about 2 eV either way. Silica's is 9.9 eV against a measured 8.9 (Afanas'ev and Stesmans, 2000), and MgO's barriers on GaN are 2.3 eV for holes and 0.1 for electrons, against a measured 1.2 and 2.8 (Supardan and colleagues, 2019)."], "quench_ps": 14.4, "partly_crystallised": false, "density_g_cm3": 3.16, "optical_permittivity_zz": 3.959, "gap_ev": {"r2scan": 3.673, "hse06": 4.911, "dielectric_dependent_pbe0": 5.708, "dielectric_dependent_pbe0_with_vibrations": 5.46}, "cations": {"Mg": {"anions_around": 5.059, "median_bond_angstrom": 2.036}, "Ti": {"anions_around": 5.154, "median_bond_angstrom": 1.899}}, "largest_force_left_ev_angstrom": 0.05, "structure_from_learned_potential": {"lattice_angstrom": [[11.325, 0.0, 0.0], [0.0, 11.325, 0.0], [0.0, 0.0, 11.325]], "sites_fractional": [["O", 0.4836, 0.5501, 0.2385], ["O", 0.7825, 0.7555, 0.4685], ["O", 0.9319, 0.0271, 0.7643], ["Ti", 0.7892, 0.1805, 0.3266], ["O", 0.9178, 0.6696, 0.099], ["Ti", 0.0994, 0.9059, 0.1002], ["Ti", 0.9962, 0.6749, 0.9634], ["O", 0.2236, 0.8346, 0.8399], ["Ti", 0.0793, 0.9063, 0.7934], ["Ti", 0.1394, 0.3053, 0.4779], ["O", 0.7978, 0.0411, 0.9556], ["O", 0.9844, 0.1994, 0.0714], ["O", 0.6889, 0.6525, 0.2419], ["O", 0.3408, 0.1854, 0.9467], ["O", 0.8171, 0.3313, 0.3589], ["Ti", 0.3955, 0.2048, 0.3081], ["Mg", 0.1777, 0.325, 0.7206], ["Ti", 0.9365, 0.4229, 0.8442], ["O", 0.8495, 0.5935, 0.8926], ["Ti", 0.3124, 0.8057, 0.9858], ["O", 0.514, 0.818, 0.2892], ["Mg", 0.9843, 0.7081, 0.2591], ["Mg", 0.7594, 0.6001, 0.0724], ["Ti", 0.2541, 0.6897, 0.249], ["O", 0.996, 0.399, 0.4858], ["O", 0.0972, 0.2033, 0.5842], ["O", 0.6708, 0.1054, 0.4018], ["O", 0.1642, 0.9986, 0.4247], ["Mg", 0.4273, 0.2822, 0.5817], ["O", 0.1204, 0.051, 0.2007], ["O", 0.6081, 0.3227, 0.611], ["O", 0.3172, 0.2188, 0.7045], ["Mg", 0.0005, 0.1404, 0.8947], ["O", 0.0425, 0.3035, 0.8256], ["O", 0.3973, 0.9845, 0.7616], ["O", 0.833, 0.2128, 0.5645], ["Ti", 0.654, 0.7591, 0.5982], ["O", 0.9384, 0.6736, 0.6436], ["Mg", 0.5714, 0.9714, 0.3652], ["O", 0.1293, 0.5915, 0.2301], ["O", 0.6979, 0.4314, 0.111], ["Mg", 0.4476, 0.7722, 0.4505], ["O", 0.66, 0.0426, 0.7198], ["O", 0.7318, 0.4889, 0.4995], ["O", 0.5735, 0.655, 0.5013], ["Ti", 0.3047, 0.1047, 0.8115], ["Ti", 0.5629, 0.7717, 0.8984], ["Mg", 0.959, 0.4262, 0.3175], ["Mg", 0.9588, 0.1001, 0.6072], ["O", 0.027, 0.9785, 0.985], ["O", 0.5208, 0.2979, 0.2657], ["O", 0.9289, 0.9717, 0.4952], ["Ti", 0.7494, 0.6169, 0.3909], ["O", 0.0947, 0.2978, 0.3053], ["Mg", 0.6659, 0.1634, 0.5744], ["Ti", 0.0218, 0.9668, 0.3558], ["O", 0.1504, 0.0647, 0.8097], ["O", 0.6028, 0.6782, 0.033], ["O", 0.8925, 0.5851, 0.3421], ["O", 0.6982, 0.6331, 0.6955], ["O", 0.4445, 0.4007, 0.0437], ["O", 0.0277, 0.7912, 0.4157], ["O", 0.8331, 0.3345, 0.9306], ["O", 0.4044, 0.6827, 0.8835], ["Ti", 0.7816, 0.9719, 0.8204], ["Mg", 0.2867, 0.9952, 0.227], ["O", 0.938, 0.4194, 0.1464], ["O", 0.9697, 0.8837, 0.2061], ["O", 0.309, 0.2334, 0.4426], ["O", 0.4716, 0.8739, 0.9695], ["O", 0.5121, 0.5004, 0.7466], ["Ti", 0.1171, 0.2145, 0.1713], ["O", 0.0829, 0.8651, 0.6414], ["Mg", 0.887, 0.0508, 0.1121], ["O", 0.5799, 0.8931, 0.5195], ["Ti", 0.8496, 0.3716, 0.5451], ["O", 0.2832, 0.4233, 0.8446], ["O", 0.5361, 0.8074, 0.7215], ["Ti", 0.524, 0.9783, 0.6556], ["O", 0.2017, 0.8366, 0.2583], ["O", 0.1829, 0.344, 0.074], ["O", 0.4833, 0.1071, 0.5674], ["Ti", 0.9277, 0.8084, 0.5496], ["Ti", 0.83, 0.3206, 0.0886], ["O", 0.2696, 0.9395, 0.0605], ["O", 0.7978, 0.8441, 0.6696], ["Mg", 0.3196, 0.0493, 0.4965], ["O", 0.1353, 0.7529, 0.034], ["Ti", 0.8328, 0.6969, 0.7617], ["O", 0.4159, 0.0447, 0.3335], ["O", 0.764, 0.1871, 0.1638], ["O", 0.719, 0.822, 0.8756], ["O", 0.3446, 0.8795, 0.551], ["O", 0.0574, 0.5284, 0.9315], ["Ti", 0.3743, 0.5542, 0.7897], ["Mg", 0.0893, 0.4852, 0.0975], ["Ti", 0.5358, 0.6959, 0.1868], ["Mg", 0.308, 0.5452, 0.5201], ["O", 0.9656, 0.7921, 0.8482], ["Mg", 0.1896, 0.8286, 0.4867], ["O", 0.4487, 0.4493, 0.5186], ["Ti", 0.584, 0.4795, 0.5949], ["O", 0.3612, 0.7095, 0.1228], ["O", 0.2996, 0.6779, 0.4074], ["O", 0.2115, 0.4128, 0.5707], ["Ti", 0.5447, 0.4197, 0.1663], ["Mg", 0.3456, 0.8065, 0.7135], ["O", 0.9208, 0.0901, 0.3014], ["O", 0.315, 0.636, 0.6669], ["Ti", 0.3139, 0.3364, 0.9805], ["O", 0.2946, 0.1886, 0.1924], ["O", 0.8766, 0.4277, 0.6976]]}, "structure_after_r2scan": {"lattice_angstrom": [[11.242, -0.103, -0.003], [-0.103, 11.338, -0.041], [-0.003, -0.041, 11.389]], "sites_fractional": [["O", 0.4749, 0.5532, 0.2363], ["O", 0.7843, 0.7545, 0.4689], ["O", 0.9351, 0.0224, 0.7623], ["Ti", 0.783, 0.1776, 0.3185], ["O", 0.9191, 0.6643, 0.0991], ["Ti", 0.0981, 0.9045, 0.0993], ["Ti", 0.9948, 0.6729, 0.9625], ["O", 0.2255, 0.8398, 0.8416], ["Ti", 0.08, 0.9068, 0.7915], ["Ti", 0.1401, 0.3035, 0.4784], ["O", 0.8011, 0.0482, 0.949], ["O", 0.9855, 0.2004, 0.0696], ["O", 0.6868, 0.6496, 0.2427], ["O", 0.3387, 0.1882, 0.9482], ["O", 0.8176, 0.3234, 0.3644], ["Ti", 0.3962, 0.2043, 0.3088], ["Mg", 0.1776, 0.3213, 0.7206], ["Ti", 0.9374, 0.4221, 0.8433], ["O", 0.8479, 0.5951, 0.8906], ["Ti", 0.312, 0.8088, 0.9871], ["O", 0.5134, 0.8181, 0.2909], ["Mg", 0.9882, 0.7035, 0.2589], ["Mg", 0.7571, 0.6008, 0.0721], ["Ti", 0.2599, 0.6856, 0.2505], ["O", 0.9974, 0.3963, 0.4878], ["O", 0.1005, 0.1997, 0.5834], ["O", 0.6685, 0.1068, 0.4031], ["O", 0.1683, 0.9972, 0.4166], ["Mg", 0.4291, 0.2834, 0.5826], ["O", 0.1138, 0.0495, 0.2008], ["O", 0.6104, 0.3254, 0.612], ["O", 0.3192, 0.2188, 0.7057], ["Mg", 0.9981, 0.1379, 0.895], ["O", 0.0393, 0.3007, 0.824], ["O", 0.3983, 0.9867, 0.7606], ["O", 0.8342, 0.2152, 0.5782], ["Ti", 0.655, 0.7612, 0.5978], ["O", 0.9401, 0.6739, 0.641], ["Mg", 0.5693, 0.9713, 0.3666], ["O", 0.1317, 0.5894, 0.2289], ["O", 0.6967, 0.4332, 0.1128], ["Mg", 0.4492, 0.7709, 0.4519], ["O", 0.6628, 0.0425, 0.7168], ["O", 0.7336, 0.4893, 0.4991], ["O", 0.5737, 0.6547, 0.5016], ["Ti", 0.3067, 0.1061, 0.8124], ["Ti", 0.5618, 0.7734, 0.8982], ["Mg", 0.9573, 0.422, 0.3202], ["Mg", 0.9581, 0.1008, 0.6086], ["O", 0.0238, 0.9767, 0.9868], ["O", 0.5212, 0.3017, 0.2663], ["O", 0.9322, 0.9729, 0.4946], ["Ti", 0.75, 0.6156, 0.3911], ["O", 0.0933, 0.2945, 0.3064], ["Mg", 0.666, 0.1659, 0.5756], ["Ti", 0.0193, 0.9657, 0.3522], ["O", 0.1509, 0.0664, 0.8113], ["O", 0.6034, 0.6829, 0.0339], ["O", 0.8929, 0.5819, 0.3416], ["O", 0.697, 0.6335, 0.6931], ["O", 0.4474, 0.4035, 0.0412], ["O", 0.0267, 0.7911, 0.4151], ["O", 0.8296, 0.3387, 0.93], ["O", 0.403, 0.685, 0.885], ["Ti", 0.7813, 0.9721, 0.8172], ["Mg", 0.2786, 0.9941, 0.2374], ["O", 0.9373, 0.4169, 0.1497], ["O", 0.9723, 0.8757, 0.2078], ["O", 0.3117, 0.2341, 0.4432], ["O", 0.4741, 0.8777, 0.9682], ["O", 0.51, 0.5035, 0.7466], ["Ti", 0.1179, 0.2149, 0.1711], ["O", 0.0874, 0.865, 0.6401], ["Mg", 0.8862, 0.054, 0.107], ["O", 0.5818, 0.8926, 0.519], ["Ti", 0.8492, 0.3712, 0.5483], ["O", 0.2807, 0.4239, 0.8449], ["O", 0.5351, 0.8086, 0.72], ["Ti", 0.5236, 0.9784, 0.6541], ["O", 0.2035, 0.8299, 0.2602], ["O", 0.186, 0.3466, 0.0781], ["O", 0.4849, 0.1083, 0.5688], ["Ti", 0.9312, 0.81, 0.5492], ["Ti", 0.8263, 0.3224, 0.0864], ["O", 0.2694, 0.9395, 0.0673], ["O", 0.8002, 0.8433, 0.6691], ["Mg", 0.3196, 0.0513, 0.4982], ["O", 0.1351, 0.7527, 0.0311], ["Ti", 0.8349, 0.6956, 0.7589], ["O", 0.4157, 0.0455, 0.3356], ["O", 0.7586, 0.1876, 0.157], ["O", 0.7202, 0.8238, 0.874], ["O", 0.346, 0.8811, 0.5501], ["O", 0.0565, 0.5265, 0.9317], ["Ti", 0.3723, 0.5563, 0.7902], ["Mg", 0.0877, 0.4843, 0.0969], ["Ti", 0.536, 0.6978, 0.1866], ["Mg", 0.3093, 0.5454, 0.5232], ["O", 0.969, 0.7895, 0.8463], ["Mg", 0.1924, 0.8278, 0.4786], ["O", 0.45, 0.4498, 0.52], ["Ti", 0.5858, 0.4824, 0.5967], ["O", 0.3617, 0.7125, 0.1211], ["O", 0.3, 0.6766, 0.4106], ["O", 0.214, 0.4098, 0.5726], ["Ti", 0.5424, 0.4238, 0.1678], ["Mg", 0.3428, 0.8083, 0.7125], ["O", 0.9094, 0.0807, 0.2948], ["O", 0.3128, 0.6373, 0.6691], ["Ti", 0.3139, 0.3394, 0.9796], ["O", 0.2923, 0.186, 0.1957], ["O", 0.8787, 0.4341, 0.6976]]}, "run_times": ["r²SCAN and HSE06 on the channel's crystal in our DFT code (8 atoms): 8 s on 16 vCPUs (Intel Xeon).", "melt, quench and vibrations of the glass with PET-MAD, 6 runs (112 atoms): 1,407 to 3,600 s each on 4 vCPUs (AMD EPYC, Intel Xeon).", "r²SCAN relaxation of the glass in our DFT code, 6 runs (112 atoms): 219 to 742 s each on 16 vCPUs (AMD EPYC, Intel Xeon).", "levels of the glass in our DFT code, once with HSE06 and twice with dielectric-dependent PBE0, 6 runs (112 atoms): 302 to 437 s each on 16 vCPUs (AMD EPYC).", "melt and quench of the insulator on the channel with PET-MAD, 10 runs (284 atoms): 1,394 to 3,606 s each on 16 vCPUs (AMD EPYC).", "r²SCAN relaxation of the stack in our DFT code, 10 runs (380 atoms): 196 to 665 s each on 16 vCPUs (AMD EPYC, Intel Xeon)."]}